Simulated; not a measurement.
{"formula": "Cs2Sr2SbP", "space_group": "P4mm", "property": "refractive index and optical absorption", "method": {"name": "r²SCAN+rVV10 by independent particles, moved to HSE06's gap, without excitons, local fields, phonons or spin–orbit coupling", "program": "dft", "known_error": "In our tests on 54 crystals with direct gaps over 1.2 eV, it missed the refractive index measured below the gap by 3% on average, while Abbe numbers were about a quarter too high, and absorption near the edge was often only half the measured."}, "notes": ["If p, d or f levels of Sb form a band edge, spin–orbit coupling mixes them, which can brighten a weak or forbidden transition, though not one that parity forbids, and can shrink the spread between polarisations.", "The onsets share the error of HSE06's gap. In our tests on 150 semiconductors to which it gave 1 to 4 eV, HSE06 missed the measured gap by 0.3 eV on average, and was up to about 1 eV too narrow in ionic ones.", "The remaining notes are on the crystal's structure and ground state.", "The gap in r²SCAN+rVV10 is typically 20 to 30% too narrow, by our tests."], "caution": "Some of these results are doubtful; see the notes after them.", "values": {"refractive_index_at_long_wavelengths": 2.42, "electronic_permittivity": 5.85, "refractive_index_at_589_nm": 2.91, "refractive_index_at_589_nm_by_polarisation": {"across c": 2.9, "along c": 2.93}, "birefringence_at_long_wavelengths": 0.04, "birefringence_at_589_nm": 0.023, "abbe_number": null, "onset_of_direct_absorption_at_1_per_μm_eV": 2.12, "onset_above_band_gap_eV": 0.15, "onset_of_direct_absorption_at_10_per_μm_eV": 2.52, "direct_absorption_at_589_nm_per_μm": 0.67, "efficiency_of_an_ideal_solar_cell_0.5_μm_thick_by_direct_absorption_percent": 18.3}, "structure": {"cell": {"a": 5.487, "c": 8.48}, "sites": [["Cs", "1a", 0, 0, 0], ["Cs", "1b", 0.5, 0.5, 0.2481], ["Sr", "2c", 0.5, 0, 0.6466], ["Sb", "1a", 0, 0, 0.4327], ["P", "1b", 0.5, 0.5, 0.8105]], "relaxed_in": "r²SCAN+rVV10", "starting_structure": "a calculated one from the Open Quantum Materials Database"}, "ground_state": {"method": "r²SCAN+rVV10", "program": "dft", "energy_above_hull_meV_per_atom": 20, "magnetic_order": "none"}, "notes_on_the_results": {"notes": ["Every transition is moved up by 0.25 eV, which makes the least direct gap 1.99 eV, as in HSE06. That is also its band gap, to within 0.02 eV.", "The transition across r²SCAN+rVV10's least direct gap, at Γ, is weak: its Kane energy 2|p|²/m is 0.31 eV, as a mean over polarisations (0.47 across c and 0.00 along c). That is summed over the 2 transitions within about 0.03 eV of the lowest. The first transition at that point whose mean Kane energy is 1 eV or more lies 0.10 eV higher.", "Some polarisation reaches 1 per μm at 2.10 eV, and at 2.41 eV all of them do, a spread of 0.30 eV. By axis, it is first reached at 2.10 eV across c and 2.41 eV along c.", "Up to 9 eV, the mean ε₂, smoothed by 0.1 eV, has a peak of 9.8 at 4.3 eV.", "Light of 589 nm lies above the direct gap, so the index there is the real part of a complex one, which we haven't tested and which can change fast with the wavelength. The mean index rises by 0.5608 from 656 to 486 nm, for an Abbe number of 3.4, which doesn't count, since the crystal absorbs at or near those wavelengths.", "Sunlight (AM1.5G) offers 15.2 mA/cm² above the band gap of 1.97 eV, of which a film 500 nm thick on a mirror, with no reflection at its front, absorbs 11.9. With only the radiative loss of a perfect absorber with that gap, a film's efficiency would be 18.3%.", "Spin–orbit coupling, which is left out, narrows the least direct gap by 0.13 eV, and may move the onsets by as much."]}, "run_times": {"this_property": ["HSE06 single point with band energies (6 atoms, 75 k-points, bands at 5 k-points): 9 s on 16 vCPUs (AMD EPYC).", "r²SCAN+rVV10 single point with independent-particle optics (6 atoms, 64 k-points, 82 bands, k·p interpolation between the k-points): 53 s on 4 vCPUs (Intel Xeon).", "r²SCAN+rVV10 single point with independent-particle optics (6 atoms, 64 k-points, 1 k-point for the optics, 25 empty bands): 26 s on 4 vCPUs (Intel Xeon).", "Together these used 7.7 vCPU-minutes."]}}